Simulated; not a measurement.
{"formula": "Pr6RuBr10", "space_group": "P-1", "property": "orbital make-up of the electronic states", "method": {"name": "r²SCAN+rVV10, with Löwdin's projections of the states", "program": "our DFT code", "known_error": "In our tests on 61 crystals, our DFT code and VASP agreed within 0.05 eV on a centre and 1 point on a share nine times in ten, but another choice of orbitals often changes a share by 10 to 60% of itself, and typically moves a centre by 0.1 eV, or by 0.3 for an early metal's d and 0.7 for a metal's p."}, "notes": ["Our DFT code projects the states on free atoms' orbitals, made orthogonal by Löwdin's method, and our own script averages over energy, so counts and shares are approximate.", "A shell's centre is the mean energy of the middle 80% of its filled states, over all its element's atoms, and its marks are the means around their 10% and 90% points. Its count includes its share of the bonds, so a formally empty shell has one too.", "Energies are from the valence-band top, and states are counted down to −12 eV, or −17 for Pr 5d and Br 4p. A shell may have gaps between its marks, so its centre is a mean and needn't be a level. Weight in a distant band can pull a mark far out, and the centre too.", "The shares of the highest filled and the lowest empty state are means over any states that are degenerate with them. Those within 0.3 eV can differ, since a flatter band nearby can outweigh that state.", "The rest of the states lies in shells that aren't named, such as most elements' outer s, or in no orbital, as between the atoms. Most metals' empty p shells aren't projected on, so their neighbours' counts and shares take in part of that weight.", "The d shell of Pr is wide enough to take in part of the neighbours' states, so its weight in the filled states can be too high.", "These states are calculated without spin–orbit coupling, which would split Br 4p.", "The remaining notes are on the crystal's structure and ground state.", "Pr is calculated as trivalent, with its 4f electrons held in the core, so their moment and levels are left out. Its PAW file is pslibrary's, regenerated with an added f projector that was set by agreement with VASP.", "r²SCAN+rVV10 can choose the wrong magnetic order, or give one to a crystal that really has none."], "caution": "The crystal's structure or ground state is in some doubt; see the notes after the results.", "values": {"filled_shells": {"Pr 5d": {"electrons_per_atom": 1.9, "centre_eV": -3.14, "lower_mark_eV": null, "upper_mark_eV": -0.2}, "Ru 4d": {"electrons_per_atom": 7.3, "centre_eV": -2.18, "lower_mark_eV": -2.6, "upper_mark_eV": -1.8}, "Br 4p": {"electrons_per_atom": 5.4, "centre_eV": -4.82, "lower_mark_eV": -5.8, "upper_mark_eV": -3.9}}, "shares_within_0.3_eV_of_the_valence_band_top_percent": {"Pr 5d": 79, "Br 4p": 6, "the rest": 15}, "shares_within_0.3_eV_of_the_conduction_band_bottom_percent": {"Pr 5d": 80, "Br 4p": 6, "Ru 4d": 1, "the rest": 14}, "shares_of_the_highest_filled_state_percent": {"Pr 5d": 79, "Br 4p": 5, "the rest": 15}, "shares_of_the_lowest_empty_state_percent": {"Pr 5d": 80, "Br 4p": 5, "Ru 4d": 1, "the rest": 13}}, "structure": {"cell": {"a": 7.627, "b": 9.436, "c": 9.352, "alpha": 110.23, "beta": 97.63, "gamma": 107.48}, "sites": [["Pr", "2i", 0.0188, 0.6935, 0.8986], ["Pr", "2i", 0.1234, 0.0423, 0.7508], ["Pr", "2i", 0.3873, 0.1553, 0.1992], ["Ru", "1a", 0, 0, 0], ["Br", "2i", 0.0976, 0.3706, 0.8267], ["Br", "2i", 0.1785, 0.7224, 0.6273], ["Br", "2i", 0.2715, 0.0783, 0.462], ["Br", "2i", 0.3831, 0.4813, 0.2856], ["Br", "2i", 0.4472, 0.8223, 0.082]], "relaxed_in": "r²SCAN+rVV10", "starting_structure": "a calculated one from the Materials Project"}, "ground_state": {"method": "r²SCAN+rVV10", "program": "our DFT code", "energy_above_hull_meV_per_atom": 0, "magnetic_order_without_4f_moments": "antiferromagnetic"}, "notes_on_the_results": {"notes": ["Part of Pr 5d lies far down, among the s bands, which pull its lower mark down to −7.8 eV, so that isn't given as a value.", "The remaining notes are on the crystal's structure and ground state.", "In r²SCAN+rVV10, a gap as narrow as this crystal's is often half the real one, or less."]}, "run_times": {"this_property": ["Our DFT code, r²SCAN+rVV10 single point with density of states (34 atoms, 48 k-points, 210-point k-mesh for the density of states, spin-polarised): 9.2 min on 16 vCPUs (AMD EPYC)."]}}